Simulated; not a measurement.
{"formula": "LaInTe2", "space_group": "R-3m", "property": "band gap under pressure", "method": {"name": "r²SCAN+rVV10, from cells of slightly less and more volume with the shape and atoms relaxed, at 0 K", "program": "dft", "known_error": "In our tests of r²SCAN on nine mostly stiff crystals without moments, the gap's dE/d ln V was on average 1.0 eV from the measured one and its dE/dP 7 meV per GPa, though a soft crystal's error per GPa can be many times that."}, "notes": ["The slopes leave out spin–orbit coupling, which can change them.", "The remaining notes are on the crystal's structure and ground state.", "The crystal lies 113 meV per atom above another structure of this formula, one from Alexandria in space group Amm2."], "caution": "The crystal's structure or ground state is in some doubt; see the notes after the results.", "structure": {"cell": {"a": 4.586, "c": 24.047}, "sites": [["La", "3a", 0, 0, 0], ["In", "3b", 0, 0, 0.5], ["Te", "6c", 0, 0, 0.2563]], "relaxed_in": "r²SCAN+rVV10", "starting_structure": "a calculated one from the Alexandria database"}, "values": {"gap_slope_with_pressure_meV_per_GPa": -216, "gap_slope_with_log_volume_eV": 6.55, "least_direct_gap_slope_with_log_volume_eV": 3.95, "hydrostatic_bulk_modulus_GPa": 30.3}, "ground_state": {"method": "r²SCAN+rVV10", "program": "dft", "energy_above_hull_meV_per_atom": 113, "band_gap_eV": 0.48, "band_gap_with_spin_orbit_eV": 0.44, "magnetic_order": "none"}, "notes_on_the_results": {"notes": ["With 2% less and more volume (steps of 0.02 in ln V), and the shape and atoms relaxed, the pressure changes by +0.63 and −0.58 GPa, which is a bulk modulus of 30.3 GPa. Each 1% of volume changes a by 0.36% and c by 0.28%.", "The r²SCAN+rVV10 gap changes by −133 meV when squeezed and by +129 meV when stretched, so dE/d ln V is 6.55 eV and dE/dP is −216.0 meV per GPa.", "The least direct gap changes by −81 meV when squeezed and by +77 meV when stretched, so its dE/d ln V is 3.95 eV and its dE/dP is −130.2 meV per GPa.", "The remaining notes are on the crystal's structure and ground state.", "In r²SCAN+rVV10, a gap as narrow as this crystal's is often half the real one, or less."]}, "run_times": {"this_property": ["r²SCAN+rVV10 relaxation in a fixed cell, 5 runs (4 atoms, 256 k-points): from 11 s (1 step) to 23 s (3 steps) on 4 vCPUs (Intel Xeon), summing to 76 s.", "r²SCAN+rVV10 single point with band energies, 3 runs (4 atoms, 196 k-points, bands at 40 k-points): 10 to 11 s each on 4 vCPUs (Intel Xeon), summing to 32 s.", "Together these used 7.2 vCPU-minutes."]}}